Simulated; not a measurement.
{"formula": "MgZrF6", "space_group": "Fm-3m", "property": "electronic permittivity and Born charges", "method": {"name": "HSE06 perturbation theory, with the ions held, on the structure from r²SCAN", "program": "dft", "known_error": "In our tests of HSE06 on 19 crystals without moments, the electronic permittivity was typically 2% from the measured one, and at worst 35% too low."}, "notes": ["The indices and the reflectance, at normal incidence, hold well below the gap and above the vibrations, and the polarisability is by Clausius and Mossotti's relation.", "Tensors have x along a and y in the plane of a and b, and a Born tensor is that of the atom at its site's listed position, with a row for each direction of the field.", "The structure's stability wasn't tested in HSE06.", "The remaining notes are on the crystal's structure and ground state.", "The gap of a halide in r²SCAN is typically 25 to 35% too narrow, by our tests."], "structure": {"cell": {"a": 7.981}, "sites": [["Mg", "4a", 0, 0, 0], ["Zr", "4b", 0.5, 0.5, 0.5], ["F", "24e", 0.2479, 0, 0]], "relaxed_in": "r²SCAN", "starting_structure": "a calculated one from the Materials Project"}, "values": {"electronic_permittivity": 1.9, "refractive_index": 1.38, "principal_refractive_indices": [1.379, 1.379, 1.379], "birefringence": 0.0, "reflectance_below_the_gap": 0.025, "electronic_polarisability_Å3_per_formula_unit": 7.02, "electronic_permittivity_tensor": [[1.9, 0, 0], [0, 1.9, 0], [0, 0, 1.9]], "born_charges_e": [{"site": "Mg", "mean": 2.37}, {"site": "Zr", "mean": 4.44}, {"site": "F", "mean": -1.13, "tensor": [[-2.07, 0, 0], [0, -0.66, 0], [0, 0, -0.66]]}]}, "ground_state": {"method": "r²SCAN", "program": "dft", "energy_above_hull_meV_per_atom": 0, "magnetic_order": "none"}, "run_times": {"this_property": ["HSE06 single point (8 atoms, 3×3×3 k-mesh): 5 s on 16 vCPUs (AMD EPYC).", "HSE06 DFPT permittivity and Born charges with their ground state (8 atoms, 3×3×3 k-mesh, further k-points of its own for the field's response): 18 s on 16 vCPUs (AMD EPYC).", "Together these used 6.1 vCPU-minutes."]}}